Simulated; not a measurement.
{"formula": "Sr3Pd2Au2Si4", "space_group": "Immm", "property": "electric field gradients and quadrupole couplings", "method": {"name": "r²SCAN", "program": "our DFT code", "known_error": "These runs use's own PAW data, which differ from the ground state's."}, "notes": ["The gradients are for atoms at rest. Vzz is the tensor's principal value of largest size. A coupling is the size of eQVzz/h, for the isotope's tabulated quadrupole moment Q (Stone, IAEA, INDC(NDS)-0833, 2021). A site's number counts its element's sites in the structure's order.", "Spin–orbit coupling is left out, which can move the gradients at and beside Au. In our tests it moved some heavy elements' by next to nothing, and Bi's in Bi₂Se₃ by over half."], "values": {"sites": {"Sr1": {"Vzz_1e21_V_per_m2": -1.63, "asymmetry": 0.59, "isotope": "87Sr", "quadrupole_coupling_size_MHz": 12.0, "highest_NQR_line_MHz": 1.94}, "Sr2": {"Vzz_1e21_V_per_m2": 0.86, "asymmetry": 0.39, "isotope": "87Sr", "quadrupole_coupling_size_MHz": 6.32, "highest_NQR_line_MHz": 1.04}, "Pd": {"Vzz_1e21_V_per_m2": 6.27, "asymmetry": 0.03, "isotope": "105Pd", "quadrupole_coupling_size_MHz": 100.0, "highest_NQR_line_MHz": 30.0}, "Au": {"Vzz_1e21_V_per_m2": 40.9, "asymmetry": 0.23, "Vzz_axis": "along b", "isotope": "197Au", "quadrupole_coupling_size_MHz": 542, "highest_NQR_line_MHz": 273}, "Si1": {"Vzz_1e21_V_per_m2": -0.37, "asymmetry": 0.71}, "Si2": {"Vzz_1e21_V_per_m2": 0.27, "asymmetry": 0.42}}}, "structure": {"cell": {"a": 4.364, "b": 4.461, "c": 24.333}, "sites": [["Sr", "2a", 0, 0, 0], ["Sr", "4j", 0.5, 0, 0.1479], ["Pd", "4i", 0, 0, 0.2487], ["Au", "4j", 0.5, 0, 0.3999], ["Si", "4i", 0, 0, 0.4515], ["Si", "4j", 0.5, 0, 0.2962]], "relaxed_in": "r²SCAN", "starting_structure": "a calculated one from the Open Quantum Materials Database"}, "ground_state": {"method": "r²SCAN", "program": "our DFT code", "energy_above_hull_meV_per_atom": 0, "magnetic_order": "none"}, "notes_on_the_results": {"notes": ["By Löwdin's projections in our DFT code, Au's d orbitals hold 9.57 electrons, and dxy + dx²−y² − (dxz + dyz)/2 − dz² is −0.06, with z along the axis of Vzz. These counts move charge from anions to cations, so they compare only between sites with like neighbours, and to about 0.03 electron. A positive imbalance makes Vzz more positive, but uneven p orbitals, which aren't counted, often outweigh it.", "The gradient at Pd is what is left of large parts that cancel. In our repeats of gradients over 0.3 × 10²¹ V/m² that passed our other checks, our DFT code's and VASP's sizes differed by over a quarter at 3 of 36 sites of Pd.", "The gradient at Au is less sure than the known error says. Those of linear gold(I) were 11 to 38% too small, and those of square-planar gold(III) up to 1.9 mm/s off, most of all where the measured one is near zero.", "At Sr1, Sr2, Pd, Si1 and Si2, a coarser mesh of k-points may change the gradient by up to a quarter, or by 0.04 × 10²¹ V/m² where it is small."]}, "run_times": {"this_property": ["Our DFT code, r²SCAN single point with electric field gradients (11 atoms, 800 k-points): 92 s on 4 vCPUs (Intel Xeon).", "Our DFT code, r²SCAN single point with electric field gradients on a coarser k-mesh as a check (11 atoms, 400 k-points): 32 s on 4 vCPUs (Intel Xeon).", "Our DFT code, r²SCAN single point (11 atoms, 400 k-points): 37 s on 4 vCPUs (AMD EPYC).", "Together these used 11 vCPU-minutes."]}}